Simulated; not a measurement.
{"formula": "HfRhIrPt", "space_group": "Pmmm", "property": "Bader charges", "method": {"name": "r²SCAN, with Bader's analysis of the density", "program": "our DFT code", "known_error": "In our tests on over 100 crystals, our DFT code's and VASP's mean charges of an element differed by 0.01 e in the median, and by about 0.3 e at most, in perchlorates, where our DFT code's match a calculation with all the electrons."}, "notes": ["A Bader charge is not an oxidation state: in a salt it's usually smaller, and in an alloy it also counts how the atoms share the space.", "Our own script averages the atoms' charges, and gives any maximum of the density on a bond between two like atoms of a non-metal or metalloid to those atoms.", "Electrons between the atoms, as in an electride, count as an atom's unless the density has a maximum there.", "The values leave out spin–orbit coupling."], "structure": {"cell": {"a": 3.892, "b": 3.97, "c": 3.987}, "sites": [["Hf", "1a", 0, 0, 0], ["Rh", "1d", 0.5, 0, 0.5], ["Ir", "1f", 0.5, 0.5, 0], ["Pt", "1g", 0, 0.5, 0.5]], "relaxed_in": "r²SCAN", "starting_structure": "a calculated one from the Alexandria database"}, "values": {"mean_charges_e": {"Hf": 1.89, "Rh": -0.37, "Ir": -0.72, "Pt": -0.81}, "mean_basin_volumes_Å3": {"Hf": 11.2, "Rh": 15.2, "Ir": 17.6, "Pt": 17.6}}, "ground_state": {"method": "r²SCAN", "program": "our DFT code", "energy_above_hull_meV_per_atom": 10, "magnetic_order": "none"}, "run_times": {"this_property": ["Our DFT code, r²SCAN single point with Bader charges (4 atoms, 3,456 k-points): 53 s on 4 vCPUs (AMD EPYC)."]}}